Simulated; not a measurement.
{"formula": "K3Cd2Cl7", "space_group": "I4/mmm", "property": "band gap", "method": {"name": "HSE06, without phonons or spin–orbit coupling, but for the values that name the coupling", "program": "dft", "known_error": "In our tests on 31 oxides and halides of Zn, Cd, Ga, In, Ge, Sn or Sb, HSE06's gap was nearly always narrower than the measured one, by 0.55 eV on average."}, "notes": ["Coordinates of k are in the reciprocal axes of the conventional cell."], "values": {"band_gap_eV": 3.95, "gap_type": "indirect", "valence_top_at": "zone-boundary point k = (0.5, 0, 0.5)", "conduction_bottom_at": "Γ", "least_direct_gap_eV": 4.51, "least_direct_gap_at": "Γ", "band_gap_with_spin_orbit_eV": 3.95}, "structure": {"cell": {"a": 5.159, "c": 25.542}, "sites": [["K", "2a", 0, 0, 0], ["K", "4e", 0, 0, 0.1789], ["Cd", "4e", 0, 0, 0.3973], ["Cl", "2b", 0, 0, 0.5], ["Cl", "4e", 0, 0, 0.2979], ["Cl", "8g", 0, 0.5, 0.0966]], "relaxed_in": "r²SCAN+rVV10", "starting_structure": "a calculated one from the Alexandria database"}, "ground_state": {"method": "r²SCAN+rVV10", "program": "dft", "energy_above_hull_meV_per_atom": 49, "band_gap_eV": 3.25, "magnetic_order": "none"}, "notes_on_the_results": {"notes": ["Spin–orbit coupling doesn't change the gap in r²SCAN on this structure, and so is taken not to change HSE06's."]}, "run_times": {"this_property": ["HSE06 single point with band energies (12 atoms, 25 k-points, bands at 4 k-points): 23 s on 16 vCPUs (Intel Xeon).", "r²SCAN single point, 2 runs (12 atoms): 9 s (25 k-points) and 29 s (100 k-points) on 4 vCPUs (Intel Xeon).", "r²SCAN single point with band energies, 3 runs (12 atoms, 25 k-points): from 12 s (bands at 10 k-points) to 16 s (bands at 32 k-points) on 4 vCPUs (Intel Xeon), summing to 42 s.", "r²SCAN+SOC single point with band energies (12 atoms, 25 k-points, with a search for the band edges over many further k-points): 37 s on 16 vCPUs (Intel Xeon).", "Together these used 21 vCPU-minutes.", "Of these, the runs added for a study of the band edges with spin–orbit coupling (methods run: r²SCAN, r²SCAN+SOC) used 15 vCPU-minutes.", "A calculation may also rest on runs that weren't added for it."]}}